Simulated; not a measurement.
{"formula": "Pd13Te3", "space_group": "Fd-3m", "property": "shifts of the vibrations at Γ with pressure", "method": {"name": "harmonic modes at Γ, from force constants by perturbation theory in r²SCAN, in cells with 2% less and more volume, with the shape and atoms relaxed", "program": "The DFT code, with our own scripts for the modes and their slopes", "known_error": "In our only test on a metal, Sb, the slope was nearly twice the measured one, while in 14 insulators without moments, half of 62 measured slopes, all under 10 cm⁻¹ per GPa, were met within 0.4."}, "notes": ["A Grüneisen parameter is −d ln ν/d ln V, and a slope is that times the frequency over the bulk modulus, both at zero pressure and 0 K.", "Under 50 cm⁻¹ neither a Grüneisen parameter nor a slope counts as a value, since a small error in the forces can change them much.", "In our tests, two codes' Grüneisen parameters differed by up to 0.15 for lines above 170 cm⁻¹, and mostly by up to 0.4 for those from 90 to 150, and none under 90 was compared. For a line near 90 cm⁻¹ that pressure softens fast, they were −5.9 and −4.4.", "In our tests on 20 non-magnetic metals in r²SCAN, 1.5 times the k-points along each axis changed the highest line's Grüneisen parameter by 3% or less in 18, and by 10 and 14% in the other two.", "The k-points can move a metal's low modes far: in our tests a denser mesh raised one by half in one metal, and made a large imaginary one real in another.", "The values leave out spin–orbit coupling."], "caution": "Some of these results are doubtful; see the notes after them.", "structure": {"origin_choice": 2, "cell": {"a": 12.788}, "sites": [["Pd", "8a", 0.125, 0.125, 0.125], ["Pd", "16d", 0.5, 0.5, 0.5], ["Pd", "32e", 0.2605, 0.2605, 0.2605], ["Pd", "48f", 0.3623, 0.125, 0.125], ["Te", "8b", 0.375, 0.375, 0.375], ["Te", "16c", 0, 0, 0]], "relaxed_in": "r²SCAN", "starting_structure": "a measured one from the Crystallography Open Database"}, "values": {"highest_mode_slope_cm-1_per_GPa": 2.1, "highest_mode_gruneisen_parameter": 1.51, "least_gruneisen_parameter_of_modes_from_50_cm-1": 1.51, "modes": [{"frequency_cm-1": 14, "symmetry": "T2u", "allowed_in": "neither Raman nor infrared", "gruneisen_parameter": null, "slope_cm-1_per_GPa": null, "kinetic_energy_and_motion": "Pd 74%, Te 26%"}, {"frequency_cm-1": 47, "symmetry": "T1u", "allowed_in": "infrared", "gruneisen_parameter": null, "slope_cm-1_per_GPa": null, "kinetic_energy_and_motion": "Pd 57%, Te 43%"}, {"frequency_cm-1": 59, "symmetry": "T2g", "allowed_in": "Raman", "gruneisen_parameter": 3.1, "slope_cm-1_per_GPa": 1.2, "kinetic_energy_and_motion": "Pd 67%, Te 33%"}, {"frequency_cm-1": 62, "symmetry": "T1u", "allowed_in": "infrared", "gruneisen_parameter": 2.0, "slope_cm-1_per_GPa": 0.9, "kinetic_energy_and_motion": "Pd 68%, Te 32%"}, {"frequency_cm-1": 65, "symmetry": "T1g", "allowed_in": "neither Raman nor infrared", "gruneisen_parameter": 2.6, "slope_cm-1_per_GPa": 1.1, "kinetic_energy_and_motion": "Pd 100%"}, {"frequency_cm-1": 68, "symmetry": "T2u", "allowed_in": "neither Raman nor infrared", "gruneisen_parameter": 2.6, "slope_cm-1_per_GPa": 1.2, "kinetic_energy_and_motion": "Pd 79%, Te 21%"}, {"frequency_cm-1": 73, "symmetry": "Eu", "allowed_in": "neither Raman nor infrared", "gruneisen_parameter": 2.4, "slope_cm-1_per_GPa": 1.2, "kinetic_energy_and_motion": "Pd 80%, Te 20%"}, {"frequency_cm-1": 75, "symmetry": "A2u", "allowed_in": "neither Raman nor infrared", "gruneisen_parameter": 3.2, "slope_cm-1_per_GPa": 1.6, "kinetic_energy_and_motion": "Pd 96%; stretches Pd–Te"}, {"frequency_cm-1": 80, "symmetry": "Eg", "allowed_in": "Raman", "gruneisen_parameter": 2.0, "slope_cm-1_per_GPa": 1.1, "kinetic_energy_and_motion": "Pd 100%"}, {"frequency_cm-1": 80, "symmetry": "T1u", "allowed_in": "infrared", "gruneisen_parameter": 3.2, "slope_cm-1_per_GPa": 1.8, "kinetic_energy_and_motion": "Pd 86%"}, {"frequency_cm-1": 86, "symmetry": "T2g", "allowed_in": "Raman", "gruneisen_parameter": 2.9, "slope_cm-1_per_GPa": 1.7, "kinetic_energy_and_motion": "Pd 95%"}, {"frequency_cm-1": 92, "symmetry": "T1u", "allowed_in": "infrared", "gruneisen_parameter": 3.9, "slope_cm-1_per_GPa": 2.4, "kinetic_energy_and_motion": "Pd 81%, Te 19%; stretches Pd–Te"}, {"frequency_cm-1": 95, "symmetry": "T2g", "allowed_in": "Raman", "gruneisen_parameter": 3.2, "slope_cm-1_per_GPa": 2.0, "kinetic_energy_and_motion": "Pd 91%"}, {"frequency_cm-1": 103, "symmetry": "T1u", "allowed_in": "infrared", "gruneisen_parameter": 3.0, "slope_cm-1_per_GPa": 2.1, "kinetic_energy_and_motion": "Pd 82%, Te 18%"}, {"frequency_cm-1": 111, "symmetry": "Eu", "allowed_in": "neither Raman nor infrared", "gruneisen_parameter": 2.8, "slope_cm-1_per_GPa": 2.1, "kinetic_energy_and_motion": "Pd 83%, Te 17%"}, {"frequency_cm-1": 111, "symmetry": "T2u", "allowed_in": "neither Raman nor infrared", "gruneisen_parameter": 2.8, "slope_cm-1_per_GPa": 2.1, "kinetic_energy_and_motion": "Pd 88%"}, {"frequency_cm-1": 113, "symmetry": "A2u", "allowed_in": "neither Raman nor infrared", "gruneisen_parameter": 2.7, "slope_cm-1_per_GPa": 2.0, "kinetic_energy_and_motion": "Pd 67%, Te 33%"}, {"frequency_cm-1": 115, "symmetry": "T1g", "allowed_in": "neither Raman nor infrared", "gruneisen_parameter": 2.6, "slope_cm-1_per_GPa": 2.0, "kinetic_energy_and_motion": "Pd 100%"}, {"frequency_cm-1": 115, "symmetry": "A1g", "allowed_in": "Raman", "gruneisen_parameter": 1.7, "slope_cm-1_per_GPa": 1.3, "kinetic_energy_and_motion": "Pd 100%"}, {"frequency_cm-1": 123, "symmetry": "T1u", "allowed_in": "infrared", "gruneisen_parameter": 3.1, "slope_cm-1_per_GPa": 2.6, "kinetic_energy_and_motion": "Pd 94%"}, {"frequency_cm-1": 127, "symmetry": "T2g", "allowed_in": "Raman", "gruneisen_parameter": 3.0, "slope_cm-1_per_GPa": 2.6, "kinetic_energy_and_motion": "Pd 99%"}, {"frequency_cm-1": 136, "symmetry": "Eu", "allowed_in": "neither Raman nor infrared", "gruneisen_parameter": 2.9, "slope_cm-1_per_GPa": 2.7, "kinetic_energy_and_motion": "Pd 88%"}, {"frequency_cm-1": 137, "symmetry": "T2g", "allowed_in": "Raman", "gruneisen_parameter": 2.6, "slope_cm-1_per_GPa": 2.4, "kinetic_energy_and_motion": "Pd 99%"}, {"frequency_cm-1": 145, "symmetry": "T1u", "allowed_in": "infrared", "gruneisen_parameter": 3.0, "slope_cm-1_per_GPa": 3.0, "kinetic_energy_and_motion": "Pd 52%, Te 48%; stretches Pd–Te"}, {"frequency_cm-1": 148, "symmetry": "T2u", "allowed_in": "neither Raman nor infrared", "gruneisen_parameter": 3.2, "slope_cm-1_per_GPa": 3.2, "kinetic_energy_and_motion": "Pd 75%, Te 25%; stretches Pd–Te"}, {"frequency_cm-1": 152, "symmetry": "A2u", "allowed_in": "neither Raman nor infrared", "gruneisen_parameter": 2.0, "slope_cm-1_per_GPa": 2.0, "kinetic_energy_and_motion": "Pd 87%; stretches Pd–Te"}, {"frequency_cm-1": 153, "symmetry": "T2g", "allowed_in": "Raman", "gruneisen_parameter": 2.9, "slope_cm-1_per_GPa": 3.0, "kinetic_energy_and_motion": "Pd 97%"}, {"frequency_cm-1": 153, "symmetry": "T1u", "allowed_in": "infrared", "gruneisen_parameter": 2.8, "slope_cm-1_per_GPa": 2.9, "kinetic_energy_and_motion": "Pd 69%, Te 31%"}, {"frequency_cm-1": 161, "symmetry": "T1g", "allowed_in": "neither Raman nor infrared", "gruneisen_parameter": 2.9, "slope_cm-1_per_GPa": 3.1, "kinetic_energy_and_motion": "Pd 100%"}, {"frequency_cm-1": 162, "symmetry": "Eg", "allowed_in": "Raman", "gruneisen_parameter": 2.9, "slope_cm-1_per_GPa": 3.2, "kinetic_energy_and_motion": "Pd 100%"}, {"frequency_cm-1": 163, "symmetry": "A1g", "allowed_in": "Raman", "gruneisen_parameter": 2.3, "slope_cm-1_per_GPa": 2.5, "kinetic_energy_and_motion": "Pd 100%"}, {"frequency_cm-1": 164, "symmetry": "Eu", "allowed_in": "neither Raman nor infrared", "gruneisen_parameter": 2.5, "slope_cm-1_per_GPa": 2.8, "kinetic_energy_and_motion": "Te 52%, Pd 48%; stretches Pd–Te"}, {"frequency_cm-1": 171, "symmetry": "A2u", "allowed_in": "neither Raman nor infrared", "gruneisen_parameter": 2.23, "slope_cm-1_per_GPa": 2.6, "kinetic_energy_and_motion": "Pd 50%, Te 50%; stretches Pd–Te"}, {"frequency_cm-1": 174, "symmetry": "T1u", "allowed_in": "infrared", "gruneisen_parameter": 2.52, "slope_cm-1_per_GPa": 3.0, "kinetic_energy_and_motion": "Pd 71%, Te 29%; stretches Pd–Te"}, {"frequency_cm-1": 178, "symmetry": "T2u", "allowed_in": "neither Raman nor infrared", "gruneisen_parameter": 3.11, "slope_cm-1_per_GPa": 3.7, "kinetic_energy_and_motion": "Pd 84%, Te 16%; stretches Pd–Te"}, {"frequency_cm-1": 200, "symmetry": "T1u", "allowed_in": "infrared", "gruneisen_parameter": 1.89, "slope_cm-1_per_GPa": 2.6, "kinetic_energy_and_motion": "Pd 64%, Te 36%; stretches Pd–Te"}, {"frequency_cm-1": 202, "symmetry": "T2g", "allowed_in": "Raman", "gruneisen_parameter": 1.51, "slope_cm-1_per_GPa": 2.1, "kinetic_energy_and_motion": "Pd 52%, Te 48%; stretches Pd–Te"}], "bulk_modulus_GPa": 148}, "ground_state": {"method": "r²SCAN", "program": "dft", "energy_above_hull_meV_per_atom": 9, "magnetic_order": "none"}, "notes_on_the_results": {"notes": ["If it's really a metal, free electrons largely hide the infrared lines.", "The lowest frequency is too near zero to tell whether the crystal would distort, since for such a vibration a real one under 20 cm⁻¹ can't be told from an imaginary one.", "A separate calculation of its harmonic spectrum, by frozen waves, found no imaginary mode at its own wavevectors."]}, "run_times": {"this_property": ["r²SCAN relaxation in a fixed cell, 3 runs (32 atoms, 6×6×6 k-mesh, 3 steps): 31 to 39 s each on 16 vCPUs (AMD EPYC), summing to 1.7 min.", "r²SCAN DFPT Γ-point phonons with their ground state, 3 runs (32 atoms, 6×6×6 k-mesh): 1.9 to 2.7 h each on 32 vCPUs, summing to 6.6 h.", "Together these used 212 vCPU-hours."]}}